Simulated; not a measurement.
{"formula": "NiPt(NH3)4(C2O4)2·4H2O", "space_group": "I222", "property": "effective masses", "method": {"name": "r²SCAN+U+rVV10 without spin–orbit coupling or phonons, as the bare bands' conductivity masses, averaged over each edge's carriers at 300 K", "program": "The DFT code and BoltzTraP2 26.3.1"}, "notes": ["A carrier's mass is the harmonic mean over directions.", "The distance to the next band is the least at one k-point, among the states within 0.1 eV of the edge.", "A density-of-states mass is that of one band with both spins which would hold as many carriers.", "Spin–orbit coupling on its heavy atoms can change the masses markedly.", "The moments are held in their order, which a real crystal may have lost at 300 K. Another order, even of nearly the same energy, can halve or double a heavy mass.", "Values are capped at 50 mₑ. A heavier mass is only rough, and the interpolation's noise can make it far too light.", "These masses can depend strongly on the U, and with the same U two codes differed by a quarter in one of our tests. Real carriers in such a crystal may hop as small polarons, which are left out.", "Coordinates of k are in the reciprocal axes of the conventional cell.", "The remaining notes are on the crystal's structure and ground state.", "In our tests on oxides of divalent Mn or Ni, the gap in r²SCAN with a U was mostly too narrow, by up to 1.8 eV.", "With spin–orbit coupling a gap in r²SCAN+U+rVV10 is usually too narrow, so it needn't be nearer the real one than the gap without.", "r²SCAN+U+rVV10 can choose the wrong magnetic order, or give one to a crystal that really has none."], "caution": "Some of these results are doubtful; see the notes after them.", "values": {"electron_mass_mₑ": 23, "electron_masses_by_direction_mₑ": {"along a": 13, "along b": 23, "along c": "over 50"}, "electron_density_of_states_mass_mₑ": 13, "effective_density_of_conduction_states_at_300_K_per_cm3": 1.2e+21, "conduction_bottom_at": "near k = (0.55, 0, 0)", "distance_to_the_next_conduction_band_of_its_spin_eV": 0.06, "distance_to_the_conduction_bottom_of_the_other_spin_eV": 0.0, "hole_mass_mₑ": 7.1, "hole_masses_by_direction_mₑ": {"along b": 2.6, "along a": 27, "along c": "over 50"}, "hole_density_of_states_mass_mₑ": 7.6, "effective_density_of_valence_states_at_300_K_per_cm3": 5.3e+20, "valence_top_at": "zone-boundary point k = (0.5, 0.5, 0)", "distance_to_the_next_valence_band_of_its_spin_eV": 0.1, "distance_to_the_valence_top_of_the_other_spin_eV": 0.02}, "structure": {"cell": {"a": 7.075, "b": 7.098, "c": 14.968}, "sites": [["N", "8k", 0.2081, 0.0018, 0.5954], ["H", "8k", 0.0038, 0.3898, 0.6881], ["H", "8k", 0.14, 0.4988, 0.4456], ["H", "8k", 0.1502, 0.0127, 0.6578], ["H", "8k", 0.2019, 0.3861, 0.0887], ["H", "8k", 0.2099, 0.3829, 0.9055], ["Ni", "2a", 0, 0, 0], ["Pt", "2c", 0, 0, 0.5], ["C", "8k", 0.0041, 0.1098, 0.8206], ["O", "4e", 0.283, 0, 0], ["O", "4j", 0, 0.5, 0.3516], ["O", "8k", 0.0025, 0.1896, 0.8965], ["O", "8k", 0.0121, 0.1883, 0.7468]], "relaxed_in": "r²SCAN+U+rVV10 (U = 2.4 eV on Ni)", "starting_structure": "a calculated one from the Open Quantum Materials Database"}, "ground_state": {"method": "r²SCAN+U+rVV10", "program": "dft", "energy_above_hull_meV_per_atom": 47, "magnetic_order": "ferromagnetic", "kind_of_order_is_decided_in_this_method": false}, "notes_on_the_results": {"notes": ["Electrons, whose edge lies at a point near k = (0.55, 0, 0): 12.9 mₑ along a, 22.7 along b and 91 along c, with a harmonic mean of 22.6. Their density-of-states mass, that of one band with both spins which would hold as many carriers as all their valleys do, is 12.9 mₑ. At the edge's own wavevector, the next band of its spin lies 0.12 eV higher. Among the states within 0.1 eV of the edge, that vertical distance falls to about 0.06 eV. The other spin's edge lies at about the same level.", "Holes, whose edge lies at the zone-boundary point k = (0.5, 0.5, 0): 2.58 mₑ along b, 27.4 along a and over 5400 along c, with a harmonic mean of 7.08. Their density-of-states mass, that of one band with both spins which would hold as many carriers as all their valleys do, is 7.60 mₑ. At the edge's own wavevector, the next band of its spin lies 0.22 eV lower. Among the states within 0.1 eV of the edge, that vertical distance falls to about 0.10 eV. The other spin's edge lies about 0.02 eV lower.", "The remaining notes are on the crystal's structure and ground state.", "The magnetic order is undecided, since the lowest states are too close to rank with confidence. The spins lie 7.1 Å or more apart and hardly couple, so they would be paramagnetic at all but the lowest temperatures."], "on_the_method": {"known_error": "We have no test on magnets or on crystals of molecules or on bands as narrow as its electrons' and holes', whose masses depend strongly on the functional and the U, and whose real carriers often hop as small polarons."}}, "run_times": {"this_property": ["r²SCAN+U+rVV10 single point with band energies, 6 runs (42 atoms, 128 k-points, spin-polarised): from 53 s (bands at 2 k-points) to 4.4 min (bands at 320 k-points) on 16 vCPUs (Intel Xeon), summing to 13 min.", "BoltzTraP2, band interpolation and Boltzmann transport (42 atoms, 13 bands, 206 irreducible k-points): 6 s on 4 vCPUs (AMD EPYC).", "Together these used 3.5 vCPU-hours."]}}